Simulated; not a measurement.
{"formula": "K3Pb2NpS6", "space_group": "C2/m", "property": "band gap", "method": {"name": "HSE06, without phonons or spin–orbit coupling", "program": "dft", "known_error": "We have no test on such magnets, and in our tests on four magnetic dioxides of actinides HSE06 missed the measured gap by 0.3 eV on average."}, "notes": ["Whether the gap is direct is judged in the zone of the magnetic cell, which is twice as large as the crystal's primitive cell and folds its bands.", "Spin–orbit coupling, which is left out, splits a partly filled f shell, and may change this gap markedly.", "The remaining notes are on the crystal's structure and ground state.", "A partly filled 5f shell has several states in r²SCAN, and a calculation can end in one that is up to 0.1 eV per atom above the lowest, with another gap and another ranking of the magnetic orders.", "The ground state's moments on neptunium are the spins alone, without the orbital moments that spin–orbit coupling brings. The real moments on neptunium, and their order, may be quite different, or they may vanish.", "r²SCAN puts the filled 5f levels of neptunium too high and the empty ones too low, so the real gap may be much wider than r²SCAN's.", "r²SCAN+rVV10 can choose the wrong magnetic order, or give one to a crystal that really has none."], "structure": {"cell": {"a": 7.289, "b": 12.548, "c": 7.525, "beta": 108.58}, "sites": [["K", "2a", 0, 0, 0], ["K", "4g", 0, 0.3241, 0], ["Pb", "4h", 0, 0.1675, 0.5], ["Np", "2d", 0, 0.5, 0.5], ["S", "4i", 0.2716, 0, 0.7079], ["S", "8j", 0.2218, 0.3491, 0.7097]], "relaxed_in": "r²SCAN+rVV10", "starting_structure": "a calculated one from the Alexandria database"}, "values": {"band_gap_eV": 1.43, "gap_type": "direct", "least_direct_gap_eV": 1.43, "band_gap_with_spin_orbit_eV": null}, "ground_state": {"method": "r²SCAN+rVV10", "program": "dft", "energy_above_hull_meV_per_atom": 0, "band_gap_eV": 0.8, "band_gap_with_spin_orbit_eV": 0.67, "magnetic_order": "antiferromagnetic"}, "notes_on_the_results": {"notes": ["HSE06 with spin–orbit coupling isn't set up here for magnets. The change that the coupling makes in r²SCAN+rVV10 would leave a gap of 1.30 eV, but what it does to this partly filled shell there needn't hold in HSE06."]}, "run_times": {"this_property": ["HSE06 single point with band energies, 2 runs (24 atoms, 12 k-points, bands at 7 k-points, spin-polarised): 13 to 29 min each on 32 vCPUs.", "PBEsol+U single point, 2 runs (24 atoms, 4 k-points, spin-polarised): 20 s to 3.7 min each on 4 vCPUs (Intel Xeon).", "PBEsol+U search for the lowest filling of the orbitals (24 atoms, 4 k-points, spin-polarised, light settings): 4.0 min on 4 vCPUs (Intel Xeon).", "Together these used 23 vCPU-hours."]}}